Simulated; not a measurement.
{"formula": "Y2TiFeSi2", "space_group": "P-4m2", "property": "band gap", "method": {"name": "HSE06, without phonons or spin–orbit coupling", "program": "dft", "known_error": "In our tests HSE06 closed several narrow gaps, of up to 0.3 eV, and an optical one of 0.75 eV. A zero can also be false where the real crystal has a lower symmetry."}, "notes": ["The remaining notes are on the crystal's structure and ground state.", "r²SCAN puts the magnetic metals Cr, Fe and Co too low in energy beside many of their compounds, so one that has been made can seem unstable, most of all where that element is among its competing phases.", "r²SCAN can give a metal moments that are too large, or that the real one lacks, and can choose the wrong order."], "caution": "The crystal's structure or ground state is in some doubt; see the notes after the results.", "values": {"band_gap_eV": 0.0}, "structure": {"cell": {"a": 3.955, "c": 7.446}, "sites": [["Y", "2g", 0, 0.5, 0.3453], ["Ti", "1a", 0, 0, 0], ["Fe", "1b", 0.5, 0.5, 0], ["Si", "2g", 0, 0.5, 0.7766]], "relaxed_in": "r²SCAN", "starting_structure": "a calculated one from the Open Quantum Materials Database"}, "ground_state": {"method": "r²SCAN", "program": "dft", "energy_above_hull_meV_per_atom": 55, "band_gap_eV": 0.0, "magnetic_order": "ferrimagnetic", "kind_of_order_is_decided_in_this_method": false}, "notes_on_the_results": {"notes": ["Neither spin has a gap at the Fermi level in HSE06.", "HSE06's result is from a start with a U on the d or f orbitals (but none in the result), which ends 12 meV per atom below the usual start, with no atom moved.", "The remaining notes are on the crystal's structure and ground state.", "The magnetic order is undecided, since the lowest states are too close to rank with confidence.", "A distortion to a lower symmetry shifts atoms by up to 0.02 Å, which is averaged out in the structure that is given."]}, "run_times": {"this_property": ["HSE06 single point with band energies, 2 runs (12 atoms, 98 k-points, bands at 7 k-points, spin-polarised): 91 s to 1.9 min each on 16 vCPUs (AMD EPYC).", "HSE06 single point (12 atoms, 98 k-points, spin-polarised): 53 s on 16 vCPUs (AMD EPYC).", "Together these used 69 vCPU-minutes."]}}